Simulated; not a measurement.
{"formula": "BaSnSiS4", "space_group": "P2_1/m", "property": "band gap", "method": {"name": "HSE06, without phonons or spin–orbit coupling, but for the values that name the coupling", "program": "dft", "known_error": "In our tests on 150 semiconductors to which it gave 1 to 4 eV, HSE06 missed the measured gap by 0.3 eV on average, and was up to about 1 eV too narrow in ionic ones."}, "notes": ["HSE06's band edges were sought on its k-mesh, at points where the ground state's bands lie at or near their edges, and where its own levels pointed to a narrower gap. So a place that symmetry doesn't fix is usually taken from those bands, and is only rough.", "The change that spin–orbit coupling makes to the gap is from HSE06 made self-consistent with it.", "Coordinates of k are in the reciprocal axes of the conventional cell."], "values": {"band_gap_eV": 2.46, "gap_type": "indirect", "valence_top_at": "zone-boundary point k = (0.5, 0, −0.5)", "conduction_bottom_at": "near k = (0.5, 0.31, 0)", "least_direct_gap_eV": 2.56, "least_direct_gap_at": "near k = (0.5, 0.31, 0)", "band_gap_with_spin_orbit_eV": 2.43, "least_direct_gap_with_spin_orbit_eV": 2.53}, "structure": {"cell": {"a": 6.291, "b": 6.634, "c": 9.07, "beta": 112.49}, "sites": [["Ba", "2e", 0.1706, 0.25, 0.4129], ["Sn", "2e", 0.3008, 0.25, 1.0103], ["Si", "2e", 0.7104, 0.25, 0.7886], ["S", "2e", 0.9416, 0.25, 0.6711], ["S", "2e", 0.8967, 0.25, 0.0423], ["S", "4f", 0.5007, 0.0086, 0.2766]], "relaxed_in": "r²SCAN+rVV10", "starting_structure": "a calculated one from the Alexandria database"}, "ground_state": {"method": "r²SCAN+rVV10", "program": "dft", "energy_above_hull_meV_per_atom": 21, "band_gap_eV": 2.07, "band_gap_with_spin_orbit_eV": 2.04, "magnetic_order": "none"}, "run_times": {"this_property": ["HSE06 single point with band energies, 2 runs (14 atoms): 14 s (12 k-points, bands at 2 k-points) and 23 s (24 k-points, bands at 4 k-points) on 16 vCPUs (AMD EPYC).", "HSE06+SOC single point with band energies (14 atoms, 12 k-points, bands at 2 k-points): 2.3 min on 16 vCPUs (AMD EPYC).", "Together these used 47 vCPU-minutes."]}}